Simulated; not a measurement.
{"fragment": "CCCC", "formula": "C4", "face": "Mo₃Si(110)", "about": "Part of a survey of atoms and small clusters of C, B, Si and P, some with N or O, which a precursor or co-reactant might leave in the thermal atomic layer deposition of Mo3Si on itself. The slab was cut from the crystal at rev-vdW-DF2's lattice (a = 4.891 Å), and is 6.7 Å thick, with its lowest 44% of atoms held and Si outermost. In rev-vdW-DF2 it had the lowest surface energy of 15 endings of 5 low-index faces that aren't polar, each in its smallest cell, at chemical potentials midway between those of the film's equilibria with its two neighbouring solids. In rev-vdW-DF2's tests of this slab with Cl, CO and an adatom, a finer k-mesh than the energies' moved an energy of adsorption by up to 0.008 eV (0.5%), a wider cell (where the site was the same) by 0.005 eV (0.3%), and more held layers by 0.05 eV (3.1%), where the percentages are of those energies' mean size.", "method": "Plane-wave PAW DFT. rev-vdW-DF2 made the structures and vibrations, from starts that learned potentials proposed, and r²SCAN+rVV10, optB88-vdW and RPBE are single points on those structures. optB88-vdW is close kin to rev-vdW-DF2, so their agreement shows little, and RPBE has no dispersion, so it binds large fragments too weakly. A star marks what is adsorbed. Each fragment is alone in its cell on a clean face, where a film that grows is crowded and rough. Energies are electronic, with no zero-point energy unless they say so. The slab is Mo48Si24, with its lowest 32 atoms held, in a cell of 1.35 nm² by 22.5 Å, with a dipole correction. Its k-mesh is 2×2 shifted for structures and 3×3 shifted for energies, which are extrapolated from a Gaussian smearing of 0.2 eV. Each energy had a search for lower electronic states. rev-vdW-DF2's also tested for a magnet, and the other methods have spin only where it found one. Free molecules and solids were relaxed in rev-vdW-DF2 too, in cells and meshes of their own, and each method has one cutoff for them and the slab. Atoms count as bonded within 1.22 times the sum of their covalent radii plus 0.1 Å, and hollows of different stacking aren't told apart. Wavenumbers are with the slab held still, so by the reduced mass the stretch of a bond to one of its atoms is too low, by up to about half where that atom is much the lighter.", "search": "The learned potential PET-MAD relaxed 112 starts, which were made by docking it at random sites. It then tried 64 changes to the lowest. Another learned potential relaxed 144 more starts. DFT relaxed 5 of the proposed structures.", "known_errors": ["Against 9 binding energies of H, O and small molecules on Ru, Rh and Ir, derived from measurements, the mean absolute error was 0.33 eV (29% of the mean size) in rev-vdW-DF2, 0.49 (43%) in r²SCAN+rVV10, 0.33 (29%) in optB88-vdW and 0.29 (25%) in RPBE. In rev-vdW-DF2, all of them were too strong. RPBE's error is mostly that of NH₃ and two alkanes, which it binds too weakly or not at all. In rev-vdW-DF2, 7 differences between them of over 0.2 eV (0.61 on average) were 25% off, and 100% had the right sign. So rev-vdW-DF2 missed our pass mark (0.2 eV and 25%, with differences under 50% off and 85% right in sign). Trends between faces are barely tested. No measured case had a halogen, a precursor or a large ligand, or was on Mo or a compound.", "No measured case had B, Si, P, a bare cluster or a C–C scission, and the error in an energy of formation grows with each atom.", "A random 75 early fragments were searched again, about three times as hard and from another seed. In rev-vdW-DF2 that found a state over 0.1 eV lower (3% of a mean formation energy) in 6 of them, by at most 0.8 eV. The larger ones among them had had about 50 to 65 starts on PET-MAD, where later ones have 112."], "formation_energy_eV": {"reaction": "4 CH4(g) → CCCC* + 8 H2(g)", "rev-vdW-DF2": 6.9, "r²SCAN+rVV10": 7.74, "optB88-vdW": 7.06, "RPBE": 8.33, "range": "1.43 eV, 19% of their mean size (0.84 eV without RPBE)", "signs": "agree"}, "formation_energy_per_atom_eV": {"rev-vdW-DF2": 1.72, "r²SCAN+rVV10": 1.93, "optB88-vdW": 1.76, "RPBE": 2.08}, "in_rev-vdW-DF2": {"bonded": "C to 3 Mo; C to 1 Mo and 1 Si; C to 2 Mo and 1 Si (×2)", "bonds_to_the_slab_Å": {"C1–Mo(s)": [2.03, 2.18, 2.24], "C2–Si(s)": [1.92], "C2–Mo(s)": [2.31], "C3–Si(s)": [1.96], "C3–Mo(s)": [2.53, 2.6], "C4–Si(s)": [1.8], "C4–Mo(s)": [2.19, 2.25]}, "own_bonds_Å": {"C1–C2": 1.42, "C2–C3": 1.47, "C3–C4": 1.42}, "bader_charge_e": -3.41, "bader_charges_e": {"C1": -0.78, "C2": -0.75, "C3": -0.64, "C4": -1.24}, "work_function_eV": {"clean": 4.7, "with_it": 4.74}, "d_band_centre_of_the_bonded_atoms_when_clean_eV": -0.35, "largest_move_of_a_slab_atom_Å": 0.23, "wavenumbers_cm-1": "287 328 355 376 480 491 530 549 712 1003 1217 1269", "poses_and_their_eV_above_it_on_the_structures_mesh": [["C to 3 Mo; C to 1 Mo and 1 Si; C to 2 Mo and 1 Si (×2)", 0.0], ["C to 2 Mo and 1 Si; C to 1 Mo and 1 Si (×2); C to 1 Mo", 0.17], ["C to 2 Mo and 1 Si (×2); C to 1 Mo and 1 Si; C to 2 Mo", 0.17], ["C to 2 Mo and 1 Si; C to 3 Mo; C to 1 Mo and 1 Si; C to 3 Mo and 1 Si", 0.48], ["C to 2 Mo and 1 Si (×2); C to 1 Mo (×2)", 0.54]], "structure_Å": "C1 0.00 0.00 0.16; C2 1.29 0.32 0.64; C3 2.23 -0.81 0.68; C4 3.62 -0.61 0.52; Mo(s) -0.79 1.27 -1.50; Mo(s) 1.24 -0.13 -1.62; Mo(s) -1.23 -1.46 -0.56; Si(s) 1.28 2.18 0.17; Mo(s) 3.29 -1.56 -1.50; Si(s) 1.27 -2.43 0.17; Mo(s) 3.67 1.22 -0.67; Si(s) 5.37 -0.85 0.14"}, "run_times": ["a search for a fragment's poses with the learned potential PET-MAD (76 atoms): 519 s on 16 vCPUs (Intel Xeon).", "relaxations with a learned potential, and not DFT (76 atoms): 27 s on one shared H100.", "rev-vdW-DF2 relaxation of a slab, 6 runs (72 to 76 atoms): 31 to 259 s each on 16 vCPUs (AMD EPYC, Intel Xeon).", "rev-vdW-DF2 single point on a slab, with a search for lower electronic states, 3 runs (72 to 76 atoms): 19 to 316 s each on 16 vCPUs (AMD EPYC).", "r²SCAN+rVV10 single point on a slab, with a search for lower electronic states, 2 runs (72 to 76 atoms): 95 to 183 s each on 16 vCPUs (AMD EPYC).", "optB88-vdW single point on a slab, with a search for lower electronic states, 2 runs (72 to 76 atoms): 30 to 50 s each on 16 vCPUs (AMD EPYC).", "RPBE single point on a slab, with a search for lower electronic states, 2 runs (72 to 76 atoms): 39 to 55 s each on 16 vCPUs (AMD EPYC, Intel Xeon).", "rev-vdW-DF2 force constants of an adsorbate by finite differences in the DFT code (76 atoms): 482 s on 16 vCPUs (Intel Xeon)."]}